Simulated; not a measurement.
{"material": "HfB₂ on AlN(10-10)", "family": "contacts to nitride semiconductors", "design": {"semiconductor": "AlN", "face": "(10-10)", "contact": "HfB2"}, "name": "HfB₂ on AlN(10-10)", "semiconductor": "AlN", "semiconductor_face": "(10-10)", "contact": "HfB2", "contact_structure": "AlB₂ type", "contact_space_group": "P6/mmm", "spin": "none, so any magnetic order is left out", "terminating_element": null, "segregated_element": null, "method": "Periodic cells of alternating semiconductor and contact, each with two interfaces and its own orientation of the contact, which takes the strain. The learned potential PET-MAD chose each cell's endings and arrangement. Our DFT code then relaxed all but the semiconductor's middle in r²SCAN (PAW, 480 eV). A barrier joins r²SCAN's Fermi level to the bulk's HSE06 band edges through the electrostatic potential in that middle, with spin–orbit coupling in the valence edge. It and the interface energy are means of the cell's two interfaces. The interface energy is against the bulk semiconductor and the strained contact, whose strain energy is the learned potential's, at the chemical potentials given, which are in the middle of any range that is left free, and against the pure element for any added atoms. That with no reservoir has each cell at the potentials that favour it least, of those that the two crystals allow. A relaxation has settled once its forces are under 0.12 eV/Å and the next step promises under 0.03 eV, or once they are under 0.35 eV/Å and two steps have gained under 0.03 eV.", "check_against_measurements": {"summary": "This method failed its comparison with measurements on such contacts. Against published electron barriers of 13 contacts on GaN and AlN, it was 1.16 eV off (root mean square), though studies of n-type and p-type layers differ by more than that among themselves. Within one study, the difference between two contacts was 1.00 eV off, which is worse than the 0.42 eV of predicting none. AlGaN₂, BN, most compounds and interface energies are unchecked. That comparison came before the search was made to favour stoichiometric faces, and a rerun of most of its cases was still worse than predicting none. The calculated gaps of GaN and AlN are 3.15 and 5.61 eV, against a measured 3.43 (Liu et al., MRS Proceedings) and 6.02 (Physical Review B 82, 075208, 2010). So these values are this method's, and aren't known to be a real contact's.", "properties": {}}, "notes": ["with one cell, the barrier is that of the arrangement found, and another search could give a different one", "every interface is clean and at 0 K; the search lets the outer 3 to 4 Å of each crystal mix, which for a reactive metal can take up most or all of the contact, as that may be only 11 Å thick", "the search is short and can miss the lowest arrangement, and the barriers have no image lowering or band bending", "the k-mesh is shifted to leave out the zone's centre, so states at a band's very edge aren't sampled; a negative barrier means that the Fermi level lies in the band, and its size is rough", "VASP supplied the band edges' small steps from the k-mesh to the true extrema, and the spin–orbit shift", "in choosing the cells, any more or less N than a stoichiometric face has was priced at whichever end of the semiconductor's range of chemical potentials favours it least"], "electron_barrier_eV": 2.66, "hole_barrier_eV": 2.95, "hse06_band_gap_eV": 5.61, "interface_energy_J_per_m2": 3.46, "interface_energy_with_no_reservoir_J_per_m2": 4.19, "values_are": "means over the cells", "cells_without_a_result": 0, "barrier_standard_error_eV": 0.35, "barrier_standard_error_is": "from the difference between a cell's two interfaces", "chemical_potentials_against_the_elements_eV": {"Al": -1.63, "N": -1.63, "Hf": -1.6, "B": -0.8}, "cells": [{"contact_face": "(10-10)", "contact_strains_percent": [-1.0, -4.7], "area_angstrom2": 61.8, "formula": "Al72B53Hf30N72", "electron_barrier_eV": 2.66, "hole_barrier_eV": 2.95, "interface_energy_J_per_m2": 3.46, "rough_electron_barriers_at_the_semiconductors_upper_and_lower_faces_from_the_field_in_its_middle_eV": [2.32, 3.01], "k_mesh": [4, 4, 1], "largest_force_eV_per_angstrom": 0.096, "relaxation_settled": true, "thickest_mixed_layer_angstrom": 0.0, "contact_atoms": 83, "contact_atoms_over_3.6_angstrom_from_the_semiconductors": 54, "structure_from_the_learned_potential": {"lattice_angstrom": [[6.212, 0.0, 0.0], [0.0, 9.947, 0.0], [0.001, 2.043, 37.962]], "species": ["Hf", "Hf", "Hf", "Hf", "Hf", "Hf", "B", "B", "B", "B", "B", "B", "B", "B", "B", "B", "B", "B", "Hf", "Hf", "Hf", "Hf", "Hf", "Hf", "B", "N", "N", "N", "Al", "N", "Al", "Al", "Al", "Al", "Al", "N", "N", "Al", "N", "Al", "N", "N", "N", "Al", "Al", "N", "N", "Al", "Al", "Al", "N", "Al", "N", "Al", "N", "Al", "N", "Al", "N", "Al", "N", "Al", "N", "Al", "N", "Al", "N", "Al", "N", "Al", "N", "Al", "N", "Al", "N", "Al", "N", "Al", "N", "Al", "N", "Al", "N", "Al", "N", "Al", "N", "Al", "N", "Al", "N", "Al", "N", "Al", "N", "Al", "N", "Al", "N", "Al", "N", "Al", "N", "Al", "N", "Al", "N", "Al", "N", "Al", "N", "Al", "N", "Al", "N", "Al", "N", "Al", "N", "Al", "N", "Al", "N", "Al", "N", "Al", "N", "Al", "N", "Al", "Al", "Al", "Al", "N", "N", "N", "N", "N", "N", "N", "N", "Al", "Al", "Al", "Al", "Al", "Al", "Al", "Al", "N", "N", "N", "N", "N", "N", "N", "N", "Al", "Al", "Al", "Al", "Al", "Al", "Al", "Al", "N", "N", "N", "N", "B", "B", "B", "B", "Hf", "Hf", "Hf", "Hf", "Hf", "Hf", "B", "B", "B", "B", "B", "B", "B", "B", "B", "B", "B", "B", "Hf", "Hf", "Hf", "Hf", "Hf", "Hf", "B", "B", "B", "B", "B", "B", "B", "B", "B", "B", "B", "B", "Hf", "Hf", "Hf", "Hf", "Hf", "Hf", "B", "B", "B", "B", "B", "B", "B", "B", "B", "B", "B", "B"], "cartesian_positions_angstrom": [[1.555, 3.175, -14.932], [4.661, 3.184, -14.903], [1.555, 6.53, -14.816], [4.661, 6.532, -14.808], [1.555, 9.792, -14.793], [4.661, 9.793, -14.785], [0.01, 4.849, -14.01], [3.099, 4.849, -14.009], [3.11, 1.517, -13.966], [6.212, 1.517, -13.967], [3.108, 8.158, -13.791], [6.214, 8.158, -13.791], [1.554, 4.812, -13.175], [1.555, 1.534, -13.132], [4.66, 1.562, -13.098], [4.66, 4.849, -13.091], [1.556, 8.154, -12.935], [4.661, 8.147, -12.915], [3.073, 3.195, -12.271], [0.037, 3.195, -12.271], [3.053, 6.369, -11.939], [0.056, 6.37, -11.938], [3.112, 9.922, -11.852], [6.208, 9.923, -11.852], [4.663, 4.705, -11.304], [1.555, 6.08, -10.4], [4.658, 5.875, -10.397], [4.659, 0.178, -10.284], [4.66, 8.012, -10.282], [1.554, 0.14, -10.264], [4.66, 2.165, -10.243], [1.554, 2.088, -10.204], [1.554, 8.023, -10.202], [1.553, 5.08, -8.728], [4.658, 5.02, -8.635], [1.552, 3.086, -8.593], [4.659, 3.069, -8.573], [4.658, 9.928, -8.41], [4.657, 8.058, -8.42], [1.552, 9.93, -8.372], [1.552, 8.087, -8.346], [3.101, 5.539, -7.702], [0.004, 5.539, -7.702], [3.104, 2.546, -7.632], [0.002, 2.546, -7.631], [3.11, 0.642, -7.595], [6.206, 0.642, -7.595], [6.206, 7.427, -7.585], [3.109, 7.427, -7.584], [3.108, 0.012, -5.798], [3.11, 8.056, -5.816], [3.103, 4.986, -5.85], [3.105, 3.095, -5.84], [6.21, 0.012, -5.798], [6.207, 8.056, -5.816], [6.216, 4.986, -5.85], [6.213, 3.095, -5.84], [1.553, 7.475, -4.931], [1.553, 5.576, -4.931], [1.553, 2.501, -4.931], [1.553, 0.602, -4.931], [4.659, 7.475, -4.931], [4.659, 5.576, -4.931], [4.659, 2.501, -4.931], [4.659, 0.602, -4.931], [4.659, 0.014, -3.138], [4.659, 8.062, -3.138], [4.659, 4.988, -3.138], [4.659, 3.089, -3.138], [1.553, 0.014, -3.138], [1.553, 8.062, -3.138], [1.553, 4.988, -3.138], [1.553, 3.089, -3.138], [3.106, 7.475, -2.242], [3.106, 5.576, -2.242], [3.106, 2.501, -2.242], [3.106, 0.602, -2.242], [6.212, 7.475, -2.242], [6.212, 5.576, -2.242], [6.212, 2.501, -2.242], [6.212, 0.602, -2.242], [6.212, 0.014, -0.448], [6.212, 8.062, -0.448], [6.212, 4.988, -0.448], [6.212, 3.089, -0.448], [3.106, 0.014, -0.448], [3.106, 8.062, -0.448], [3.106, 4.988, -0.448], [3.106, 3.089, -0.448], [4.659, 7.475, 0.448], [4.659, 5.576, 0.448], [4.659, 2.501, 0.448], [4.659, 0.602, 0.448], [1.553, 7.475, 0.448], [1.553, 5.576, 0.448], [1.553, 2.501, 0.448], [1.553, 0.602, 0.448], [1.553, 0.014, 2.242], [1.553, 8.062, 2.242], [1.553, 4.988, 2.242], [1.553, 3.089, 2.242], [4.659, 0.014, 2.242], [4.659, 8.062, 2.242], [4.659, 4.988, 2.242], [4.659, 3.089, 2.242], [6.212, 7.475, 3.138], [6.212, 5.576, 3.138], [6.212, 2.501, 3.138], [6.212, 0.602, 3.138], [3.106, 7.475, 3.138], [3.106, 5.576, 3.138], [3.106, 2.501, 3.138], [3.106, 0.602, 3.138], [3.106, 0.014, 4.931], [3.106, 8.062, 4.931], [3.106, 4.988, 4.931], [3.106, 3.089, 4.931], [6.212, 0.014, 4.931], [6.212, 8.062, 4.931], [6.212, 4.988, 4.931], [6.212, 3.089, 4.931], [1.553, 7.476, 5.82], [1.553, 5.575, 5.825], [1.553, 2.499, 5.829], [1.553, 0.603, 5.837], [4.659, 7.476, 5.82], [4.658, 5.575, 5.825], [4.659, 2.499, 5.829], [4.658, 0.603, 5.837], [1.555, 4.98, 7.591], [4.659, 4.98, 7.591], [1.554, 9.961, 7.612], [4.66, 9.961, 7.612], [4.66, 8.06, 7.633], [1.554, 8.06, 7.633], [4.66, 3.083, 7.659], [1.554, 3.083, 7.659], [0.001, 5.561, 8.48], [3.107, 5.56, 8.484], [3.107, 0.607, 8.522], [0.001, 0.606, 8.522], [0.001, 7.461, 8.507], [3.107, 7.46, 8.508], [3.108, 2.495, 8.543], [0.002, 2.494, 8.543], [0.002, 4.99, 10.237], [3.108, 4.988, 10.244], [0.001, 9.926, 10.278], [3.107, 9.926, 10.277], [0.003, 8.061, 10.326], [3.108, 8.062, 10.325], [3.108, 3.079, 10.432], [0.002, 3.081, 10.433], [1.555, 5.667, 11.048], [4.659, 5.668, 11.048], [4.66, 0.507, 11.174], [1.554, 0.507, 11.174], [1.556, 7.58, 11.226], [4.661, 7.58, 11.226], [1.556, 2.378, 11.27], [4.661, 2.378, 11.27], [4.708, 5.222, 12.774], [1.512, 5.221, 12.774], [4.664, 0.222, 13.034], [1.557, 0.222, 13.034], [1.558, 8.118, 13.122], [4.664, 8.118, 13.122], [1.556, 2.314, 13.188], [4.663, 2.314, 13.188], [1.566, 3.534, 14.018], [4.651, 3.534, 14.018], [1.564, 6.929, 14.021], [4.658, 6.929, 14.021], [0.003, 8.562, 14.797], [3.109, 8.562, 14.798], [0.002, 1.882, 14.8], [3.108, 1.88, 14.802], [3.107, 5.234, 14.938], [0.001, 5.235, 14.951], [4.661, 3.53, 15.803], [1.557, 3.53, 15.804], [1.556, 6.933, 15.808], [4.661, 6.933, 15.808], [1.556, 0.242, 15.811], [4.662, 0.242, 15.81], [0.002, 0.248, 16.683], [3.108, 0.248, 16.684], [0.002, 3.545, 16.723], [3.108, 6.912, 16.724], [3.108, 3.546, 16.723], [0.003, 6.913, 16.725], [4.662, 1.89, 17.602], [4.662, 8.565, 17.609], [4.661, 5.229, 17.61], [1.556, 1.89, 17.602], [1.556, 8.564, 17.61], [1.556, 5.229, 17.61], [0.003, 3.556, 18.536], [0.004, 0.254, 18.557], [0.003, 6.897, 18.538], [3.109, 3.556, 18.536], [3.11, 0.254, 18.558], [3.109, 6.897, 18.538], [4.662, 3.555, 19.438], [4.662, 0.255, 19.457], [4.662, 6.897, 19.439], [1.556, 3.555, 19.438], [1.556, 0.255, 19.457], [1.556, 6.898, 19.44], [3.11, 1.903, 20.368], [3.11, 8.557, 20.367], [3.11, 5.226, 20.342], [0.002, 1.903, 20.368], [0.002, 8.557, 20.367], [0.002, 5.226, 20.342], [4.662, 3.551, 21.264], [4.662, 0.259, 21.313], [4.662, 6.9, 21.257], [1.556, 3.548, 21.262], [1.556, 0.259, 21.312], [1.556, 6.9, 21.256], [3.114, 3.545, 22.156], [3.111, 0.259, 22.218], [3.114, 6.906, 22.15], [-0.001, 3.545, 22.156], [0.001, 0.259, 22.218], [-0.002, 6.906, 22.15]]}, "structure_relaxed_in_r2scan": {"lattice_angstrom": [[6.212, 0.0, 0.0], [0.0, 9.947, 0.0], [0.002, 2.003, 38.033]], "species": ["Hf", "Hf", "Hf", "Hf", "Hf", "Hf", "B", "B", "B", "B", "B", "B", "B", "B", "B", "B", "B", "B", "Hf", "Hf", "Hf", "Hf", "Hf", "Hf", "B", "N", "N", "N", "Al", "N", "Al", "Al", "Al", "Al", "Al", "N", "N", "Al", "N", "Al", "N", "N", "N", "Al", "Al", "N", "N", "Al", "Al", "Al", "N", "Al", "N", "Al", "N", "Al", "N", "Al", "N", "Al", "N", "Al", "N", "Al", "N", "Al", "N", "Al", "N", "Al", "N", "Al", "N", "Al", "N", "Al", "N", "Al", "N", "Al", "N", "Al", "N", "Al", "N", "Al", "N", "Al", "N", "Al", "N", "Al", "N", "Al", "N", "Al", "N", "Al", "N", "Al", "N", "Al", "N", "Al", "N", "Al", "N", "Al", "N", "Al", "N", "Al", "N", "Al", "N", "Al", "N", "Al", "N", "Al", "N", "Al", "N", "Al", "N", "Al", "N", "Al", "N", "Al", "Al", "Al", "Al", "N", "N", "N", "N", "N", "N", "N", "N", "Al", "Al", "Al", "Al", "Al", "Al", "Al", "Al", "N", "N", "N", "N", "N", "N", "N", "N", "Al", "Al", "Al", "Al", "Al", "Al", "Al", "Al", "N", "N", "N", "N", "B", "B", "B", "B", "Hf", "Hf", "Hf", "Hf", "Hf", "Hf", "B", "B", "B", "B", "B", "B", "B", "B", "B", "B", "B", "B", "Hf", "Hf", "Hf", "Hf", "Hf", "Hf", "B", "B", "B", "B", "B", "B", "B", "B", "B", "B", "B", "B", "Hf", "Hf", "Hf", "Hf", "Hf", "Hf", "B", "B", "B", "B", "B", "B", "B", "B", "B", "B", "B", "B"], "cartesian_positions_angstrom": [[1.553, 3.222, -14.934], [4.66, 3.228, -14.906], [1.554, 6.567, -14.851], [4.659, 6.575, -14.838], [1.554, 9.844, -14.824], [4.659, 9.849, -14.817], [0.006, 4.895, -14.03], [3.1, 4.895, -14.03], [3.104, 1.561, -13.965], [6.215, 1.561, -13.965], [3.108, 8.208, -13.873], [6.211, 8.208, -13.873], [1.554, 4.861, -13.183], [1.554, 1.58, -13.122], [4.659, 1.594, -13.096], [4.659, 4.908, -13.108], [1.553, 8.207, -12.983], [4.66, 8.194, -12.96], [3.089, 3.256, -12.254], [0.018, 3.256, -12.254], [3.039, 6.417, -11.996], [0.068, 6.417, -11.996], [3.11, 9.94, -11.89], [6.208, 9.94, -11.89], [4.659, 4.788, -11.349], [1.553, 6.121, -10.392], [4.659, 5.93, -10.397], [4.659, 0.138, -10.269], [4.659, 7.998, -10.262], [1.553, 0.106, -10.255], [4.66, 2.12, -10.255], [1.554, 2.05, -10.26], [1.554, 8.024, -10.17], [1.553, 5.082, -8.757], [4.659, 5.021, -8.648], [1.553, 3.08, -8.615], [4.659, 3.067, -8.579], [4.659, 9.918, -8.4], [4.659, 8.056, -8.384], [1.553, 9.935, -8.37], [1.553, 8.097, -8.311], [3.1, 5.534, -7.694], [0.007, 5.534, -7.694], [3.101, 2.552, -7.647], [0.005, 2.552, -7.648], [3.112, 0.649, -7.586], [6.206, 0.649, -7.586], [6.21, 7.422, -7.579], [3.108, 7.422, -7.579], [3.108, 0.013, -5.811], [3.11, 8.057, -5.8], [3.102, 4.983, -5.863], [3.104, 3.094, -5.834], [6.21, 0.013, -5.811], [6.207, 8.057, -5.8], [6.216, 4.983, -5.863], [6.214, 3.094, -5.834], [1.553, 7.475, -4.931], [1.553, 5.576, -4.931], [1.553, 2.501, -4.931], [1.553, 0.602, -4.931], [4.659, 7.475, -4.931], [4.659, 5.576, -4.931], [4.659, 2.501, -4.931], [4.659, 0.602, -4.931], [4.659, 0.014, -3.138], [4.659, 8.062, -3.138], [4.659, 4.988, -3.138], [4.659, 3.089, -3.138], [1.553, 0.014, -3.138], [1.553, 8.062, -3.138], [1.553, 4.988, -3.138], [1.553, 3.089, -3.138], [3.106, 7.475, -2.242], [3.106, 5.576, -2.242], [3.106, 2.501, -2.242], [3.106, 0.602, -2.242], [6.212, 7.475, -2.242], [6.212, 5.576, -2.242], [6.212, 2.501, -2.242], [6.212, 0.602, -2.242], [6.212, 0.014, -0.448], [6.212, 8.062, -0.448], [6.212, 4.988, -0.448], [6.212, 3.089, -0.448], [3.106, 0.014, -0.448], [3.106, 8.062, -0.448], [3.106, 4.988, -0.448], [3.106, 3.089, -0.448], [4.659, 7.475, 0.448], [4.659, 5.576, 0.448], [4.659, 2.501, 0.448], [4.659, 0.602, 0.448], [1.553, 7.475, 0.448], [1.553, 5.576, 0.448], [1.553, 2.501, 0.448], [1.553, 0.602, 0.448], [1.553, 0.014, 2.242], [1.553, 8.062, 2.242], [1.553, 4.988, 2.242], [1.553, 3.089, 2.242], [4.659, 0.014, 2.242], [4.659, 8.062, 2.242], [4.659, 4.988, 2.242], [4.659, 3.089, 2.242], [6.212, 7.475, 3.138], [6.212, 5.576, 3.138], [6.212, 2.501, 3.138], [6.212, 0.602, 3.138], [3.106, 7.475, 3.138], [3.106, 5.576, 3.138], [3.106, 2.501, 3.138], [3.106, 0.602, 3.138], [3.106, 0.014, 4.931], [3.106, 8.062, 4.931], [3.106, 4.988, 4.931], [3.106, 3.089, 4.931], [6.212, 0.014, 4.931], [6.212, 8.062, 4.931], [6.212, 4.988, 4.931], [6.212, 3.089, 4.931], [1.553, 7.476, 5.829], [1.553, 5.576, 5.817], [1.553, 2.499, 5.838], [1.553, 0.603, 5.829], [4.659, 7.476, 5.829], [4.659, 5.576, 5.817], [4.659, 2.499, 5.838], [4.659, 0.603, 5.828], [1.554, 4.983, 7.596], [4.659, 4.982, 7.597], [1.554, 9.963, 7.618], [4.659, 9.963, 7.618], [4.659, 8.062, 7.628], [1.554, 8.062, 7.628], [4.66, 3.085, 7.651], [1.554, 3.085, 7.65], [0.001, 5.564, 8.471], [3.107, 5.564, 8.471], [3.106, 0.61, 8.508], [0.001, 0.61, 8.508], [0.001, 7.464, 8.524], [3.106, 7.463, 8.524], [3.106, 2.5, 8.558], [0.001, 2.5, 8.558], [0.001, 4.999, 10.251], [3.107, 4.999, 10.253], [0.001, 9.936, 10.281], [3.107, 9.936, 10.281], [0.001, 8.072, 10.315], [3.107, 8.072, 10.315], [3.107, 3.088, 10.41], [0.001, 3.088, 10.41], [1.554, 5.683, 11.027], [4.66, 5.681, 11.028], [4.66, 0.522, 11.148], [1.554, 0.522, 11.147], [1.555, 7.597, 11.245], [4.66, 7.595, 11.245], [1.554, 2.388, 11.284], [4.66, 2.389, 11.283], [4.674, 5.226, 12.769], [1.541, 5.228, 12.768], [4.661, 0.241, 13.03], [1.554, 0.241, 13.03], [1.555, 8.167, 13.117], [4.66, 8.165, 13.115], [1.555, 2.287, 13.19], [4.66, 2.291, 13.188], [1.559, 3.512, 14.021], [4.656, 3.513, 14.025], [1.558, 6.956, 14.01], [4.658, 6.955, 14.009], [0.002, 8.578, 14.814], [3.108, 8.578, 14.814], [0.002, 1.883, 14.833], [3.108, 1.882, 14.834], [3.107, 5.236, 14.923], [0.003, 5.236, 14.925], [4.661, 3.517, 15.808], [1.555, 3.519, 15.805], [1.555, 6.955, 15.796], [4.661, 6.956, 15.798], [1.555, 0.252, 15.831], [4.661, 0.251, 15.828], [0.002, 0.256, 16.71], [3.108, 0.255, 16.711], [0.002, 3.55, 16.732], [3.109, 6.921, 16.726], [3.108, 3.55, 16.733], [0.002, 6.921, 16.725], [4.661, 1.904, 17.642], [4.661, 8.56, 17.64], [4.661, 5.234, 17.627], [1.555, 1.903, 17.64], [1.555, 8.562, 17.64], [1.555, 5.233, 17.627], [0.002, 3.571, 18.555], [0.002, 0.26, 18.574], [0.003, 6.895, 18.553], [3.108, 3.571, 18.555], [3.109, 0.26, 18.573], [3.108, 6.896, 18.554], [4.661, 3.564, 19.47], [4.661, 0.261, 19.485], [4.661, 6.901, 19.465], [1.555, 3.564, 19.469], [1.555, 0.263, 19.485], [1.555, 6.9, 19.469], [3.11, 1.916, 20.404], [3.109, 8.556, 20.398], [3.11, 5.23, 20.378], [0.001, 1.916, 20.404], [0.002, 8.556, 20.398], [0.001, 5.23, 20.378], [4.661, 3.555, 21.308], [4.661, 0.265, 21.341], [4.661, 6.906, 21.296], [1.555, 3.554, 21.306], [1.555, 0.266, 21.338], [1.555, 6.905, 21.295], [3.111, 3.554, 22.212], [3.112, 0.264, 22.25], [3.111, 6.909, 22.196], [-0.001, 3.554, 22.212], [-0.001, 0.264, 22.25], [-0.0, 6.909, 22.196]]}}], "notes_on_the_results": {"notes": ["the search could add or remove atoms at the chemical potentials given, as if from a reservoir, and the interface energy includes what that gained; had the two crystals been their only source, with pure elements left over, the same cells would give 4.19 J/m², or less if those elements reacted in turn"]}, "run_times": ["structure search with the learned potential PET-MAD (227 atoms): 1,318 s on 16 vCPUs (AMD EPYC).", "r²SCAN relaxation in our DFT code (227 atoms): 224 s on 16 vCPUs (Intel Xeon).", "r²SCAN single point in our DFT code (227 atoms): 1,544 s on 16 vCPUs (Intel Xeon)."]}